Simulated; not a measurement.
{"formula": "ScTe4", "space_group": "P4/mcc", "property": "optical response and colour of a metal", "method": {"name": "r²SCAN+rVV10", "program": "dft", "known_error": "In our tests on 21 metals, its reflectance near 633 nm missed the measured one by 4 percentage points in the median, but by 19 to 28 in copper, TiN and AuAl₂, and in an earlier test by 38 in VN."}, "notes": ["The spectrum is that of independent particles, without local fields or spin–orbit coupling. The free electrons' damping isn't calculated, but taken as 0.1 eV. The transitions between bands are smeared by 0.1 eV, and their lifetimes, which would smooth peaks and dips, are left out.", "A reflectance is a flat surface's at normal incidence, and the colour is that of its mirror reflection in daylight. They and ε are means over polarisations. The film is free-standing and has that mean ε, and the sunlight is AM1.5G. The sphere is far smaller than the wavelength, and a value for a range is a mean over photon energy. The dip is the lowest clear local minimum from 390 to 750 nm, and its place is only rough.", "The lowest plasmon is taken as the first energy at which ε₁ rises through zero with an ε₂ under 2, or under 5 if that zero is sharp. The strongest peak of energy loss can lie far higher. Over 8 eV ε₁ often grazes zero, so the plasmon can be many eV wide, and another zero could have counted. Its energy hasn't been tested against measurement."], "values": {"unscreened_plasma_energy_of_free_electrons_eV": 2.99, "least_unscreened_plasma_energy_over_polarisations_eV": 0.76, "polarisation_of_plasmon_and_onset": "across c", "lowest_plasmon_eV": 16.72, "interband_onset_eV": null, "reflectance_percent": {"450 nm": 46, "550 nm": 46, "633 nm": 42, "650 nm": 42}, "permittivity_at_633_nm": {"ε1": 8.3, "ε2": 16}, "dip_in_reflectance": {"wavelength_nm": 660, "reflectance_percent": 42}, "interband_ε2": {"0.5 eV": 20, "0.75 eV": 11, "1 eV": 12, "1.25 eV": 17, "1.5 eV": 17, "2 eV": 16, "3 eV": 12, "5 eV": 4.8}, "colour_CIELAB": {"L*": 73, "a*": -4, "b*": -1, "C*": 5}, "sunlight_absorbed_by_an_opaque_piece_percent": 55, "daylight_through_a_10_nm_film_percent": 25, "width_of_hyperbolic_range_eV": 0.19, "absorption_of_a_small_sphere_in_water_um2_per_um3": {"400 to 700 nm": 11, "700 to 1350 nm": 4.8}, "mean_interband_ε2_from_800_to_2500_nm": 14}, "structure": {"cell": {"a": 6.384, "c": 7.654}, "sites": [["Sc", "2a", 0, 0, 0.25], ["Te", "8m", 0.151, 0.3346, 0]], "relaxed_in": "r²SCAN+rVV10", "starting_structure": "a calculated one, made by putting other elements into a structure from the Materials Project or the Crystallography Open Database and relaxing it with the learned potential PET-OMat"}, "ground_state": {"method": "r²SCAN+rVV10", "program": "dft", "energy_above_hull_meV_per_atom": 67, "magnetic_order": "none"}, "notes_on_the_results": {"notes": ["The free electrons' plasma energy is 2.99 eV (3.6 across c and 0.8 along c). The plasmon is given for light polarised across c, where the crystal conducts best. That polarisation's ε₁ first rises through zero at 0.87 eV, but with an ε₂ of 17 that is too damped to count as a plasmon. The lowest zero that is sharp, or has little loss, is the plasmon at 16.72 eV.", "Up to 8 eV, the mean ε₂ of the transitions between bands has local peaks of 19 at 2.3 eV and 6.8 at 6.8 eV. For light polarised across c, the ε₂ of the transitions between bands is already over 1 at 0.3 eV, the lowest energy that is looked at, so no onset is given. A clear window, in which it stays under 1 just above the plasmon, is looked for only where the plasmon lies under 5 eV.", "At 633 nm, by axis, ε is 9.3 + 22i across c and 6.1 + 4.7i along c. Depending on the polarisation, it reflects 50% across c and 25% along c, a contrast of 26 points by the unrounded values.", "The absorption of a small sphere of it in water has no strong, clear peak between 0.5 and 5 eV, but rises to 81 μm² per μm³ by 5 eV. The sphere's plasmon needs ε₁ near −3.5 and a small ε₂.", "From 0.42 eV to 0.61 eV the crystal is hyperbolic: ε₁ is negative for one polarisation and positive for another, and in both larger in size than ε₂. The loss matters least at 0.52 eV, where ε is −47 + 34i across c and 8.0 + 1.0i along c. Its lower end is set by the negative ε₁, and just beyond it ε is −78 + 79i across c. Its upper end is set by the negative ε₁, and just beyond it ε is −24 + 24i across c."]}, "run_times": {"this_property": ["r²SCAN+rVV10 single point with independent-particle optics (10 atoms, 192 k-points, 94 empty bands): 44 min on 4 vCPUs (AMD EPYC)."]}}